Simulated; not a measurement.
{"formula": "RhCu14Zn", "space_group": "Amm2", "property": "Bader charges", "method": {"name": "r²SCAN, with Bader's analysis of the density", "program": "our DFT code", "known_error": "In our tests on over 100 crystals, our DFT code's and VASP's mean charges of an element differed by 0.01 e in the median, and by about 0.3 e at most, in perchlorates, where our DFT code's match a calculation with all the electrons."}, "notes": ["A Bader charge is not an oxidation state: in a salt it's usually smaller, and in an alloy it also counts how the atoms share the space.", "Our own script averages the atoms' charges, and gives any maximum of the density on a bond between two like atoms of a non-metal or metalloid to those atoms.", "Electrons between the atoms, as in an electride, count as an atom's unless the density has a maximum there."], "structure": {"cell": {"a": 8.337, "b": 5.072, "c": 8.888}, "sites": [["Rh", "2a", 0, 0, 0], ["Cu", "2b", 0.5, 0, 0.1719], ["Cu", "2b", 0.5, 0, 0.6705], ["Cu", "4c", 0.2497, 0, 0.335], ["Cu", "4c", 0.2538, 0, 0.8345], ["Cu", "4d", 0, 0.2492, 0.7498], ["Cu", "4e", 0.5, 0.2485, 0.4202], ["Cu", "8f", 0.255, 0.2498, 0.5864], ["Zn", "2a", 0, 0, 0.501]], "relaxed_in": "r²SCAN", "starting_structure": "a calculated one from the Alexandria database"}, "values": {"mean_charges_e": {"Rh": -0.51, "Cu": 0.01, "Zn": 0.3}, "mean_basin_volumes_Å3": {"Rh": 15.6, "Cu": 11.5, "Zn": 11.1}}, "ground_state": {"method": "r²SCAN", "program": "our DFT code", "energy_above_hull_meV_per_atom": 28, "magnetic_order": "none"}, "run_times": {"this_property": ["Our DFT code, r²SCAN single point with Bader charges (16 atoms, 1,200 k-points): 2.5 min on 16 vCPUs (Intel Xeon)."]}}